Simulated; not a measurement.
{"series": "CH3CH2CH* → CH3CH2C* + H*, on the clean faces of conductors", "what_changes": "the face", "about": "These values are gathered from the members' own records, and the series may have further members that aren't given here. A pair of members is compared in the methods that have both. The methods disagree on it if two put it in opposite orders, each by more than any stated margin, and it's otherwise too close to tell if one is within that margin. Signs are counted likewise. A percentage is null where the mean size is within the margin. Agreement between methods doesn't show that they're right.", "quantities": [{"quantity": "the reaction's energy, in eV", "methods_and_checks": ["Plane-wave PAW DFT. rev-vdW-DF2 made the structures and vibrations, from starts that learned potentials proposed, and r²SCAN+rVV10, optB88-vdW and RPBE are single points on those structures. optB88-vdW is close kin to rev-vdW-DF2, so their agreement shows little, and RPBE has no dispersion, so it binds large fragments too weakly. A star marks what is adsorbed. Each fragment is alone in its cell on a clean face, where a film that grows is crowded and rough. Energies are electronic, with no zero-point energy unless they say so. Against 9 binding energies of H, O and small molecules on Ru, Rh and Ir, derived from measurements, the mean absolute error was 0.33 eV (29% of the mean size) in rev-vdW-DF2, 0.49 (43%) in r²SCAN+rVV10, 0.33 (29%) in optB88-vdW and 0.29 (25%) in RPBE. In rev-vdW-DF2, all of them were too strong. RPBE's error is mostly that of NH₃ and two alkanes, which it binds too weakly or not at all. In rev-vdW-DF2, 7 differences between them of over 0.2 eV (0.61 on average) were 25% off, and 100% had the right sign. So rev-vdW-DF2 missed our pass mark (0.2 eV and 25%, with differences under 50% off and 85% right in sign). Trends between faces are barely tested. No measured case had a halogen, a precursor or a large ligand, or was on Mo or a compound."], "members": [{"member": "Al₃Sc(111)", "rev-vdW-DF2": 0.55, "r²SCAN+rVV10": 0.64, "optB88-vdW": 0.49, "RPBE": 0.65}, {"member": "Al₃Ta(110)", "rev-vdW-DF2": 0.55, "r²SCAN+rVV10": 0.6, "optB88-vdW": 0.56, "RPBE": 0.73}, {"member": "Al₃Ti(110)", "rev-vdW-DF2": 0.18, "r²SCAN+rVV10": 0.23, "optB88-vdW": 0.17, "RPBE": 0.34}, {"member": "C49-TiSi₂(021)", "rev-vdW-DF2": -0.31, "r²SCAN+rVV10": -0.43, "optB88-vdW": -0.26, "RPBE": -0.17}, {"member": "C54-TiSi₂(111)", "rev-vdW-DF2": 0.08, "r²SCAN+rVV10": 0.09, "optB88-vdW": 0.11, "RPBE": 0.3}, {"member": "C54-TiSi₂(131)", "rev-vdW-DF2": 0.26, "r²SCAN+rVV10": 0.24, "optB88-vdW": 0.22, "RPBE": 0.41}, {"member": "Co(0001)", "rev-vdW-DF2": -0.59, "r²SCAN+rVV10": -0.49, "optB88-vdW": -0.58, "RPBE": -0.51}, {"member": "CoSi(100)", "rev-vdW-DF2": 0.22, "r²SCAN+rVV10": 0.18, "optB88-vdW": 0.23, "RPBE": 0.51}, {"member": "CsCl-type RuSi(110)", "rev-vdW-DF2": -0.13, "r²SCAN+rVV10": -0.08, "optB88-vdW": -0.13, "RPBE": -0.04}, {"member": "D0₂₃-ZrAl₃(110)", "rev-vdW-DF2": 0.56, "r²SCAN+rVV10": 0.49, "optB88-vdW": 0.55, "RPBE": 0.72}, {"member": "HfSi(210)", "rev-vdW-DF2": 0.4, "r²SCAN+rVV10": 0.43, "optB88-vdW": 0.39, "RPBE": 0.45}, {"member": "Ir(100)", "rev-vdW-DF2": -0.82, "r²SCAN+rVV10": -0.96, "optB88-vdW": -0.7, "RPBE": -0.71}, {"member": "Ir(111)", "rev-vdW-DF2": -0.93, "r²SCAN+rVV10": -1.01, "optB88-vdW": -0.89, "RPBE": -0.95}, {"member": "Ir(211)", "rev-vdW-DF2": -0.58, "r²SCAN+rVV10": -0.7, "optB88-vdW": -0.49, "RPBE": -0.48}, {"member": "IrSi(011)", "rev-vdW-DF2": 0.54, "r²SCAN+rVV10": 0.61, "optB88-vdW": 0.52, "RPBE": 0.46}, {"member": "Mo(110)", "rev-vdW-DF2": -0.74, "r²SCAN+rVV10": -0.82, "optB88-vdW": -0.77, "RPBE": -0.81}, {"member": "Mo(321)", "rev-vdW-DF2": -0.79, "r²SCAN+rVV10": -0.84, "optB88-vdW": -0.78, "RPBE": -0.67}, {"member": "Mo₃Si(110)", "rev-vdW-DF2": 0.22, "r²SCAN+rVV10": 0.26, "optB88-vdW": 0.31, "RPBE": 0.36}, {"member": "Mo₅Si₃(110)", "rev-vdW-DF2": -0.38, "r²SCAN+rVV10": -0.37, "optB88-vdW": -0.35, "RPBE": -0.11}, {"member": "Ni(111)", "rev-vdW-DF2": -0.63, "r²SCAN+rVV10": -0.53, "optB88-vdW": -0.61, "RPBE": -0.57}, {"member": "NiSi(010)", "rev-vdW-DF2": 0.23, "r²SCAN+rVV10": 0.16, "optB88-vdW": 0.24, "RPBE": 0.27}, {"member": "NiSi(111)", "rev-vdW-DF2": 0.03, "r²SCAN+rVV10": -0.02, "optB88-vdW": 0.04, "RPBE": 0.1}, {"member": "NiSi₂(111)", "rev-vdW-DF2": 0.56, "r²SCAN+rVV10": 0.61, "optB88-vdW": 0.5, "RPBE": 0.55}, {"member": "Ni₂Al₃(10-11)", "rev-vdW-DF2": -0.4, "r²SCAN+rVV10": -0.58, "optB88-vdW": -0.43, "RPBE": -0.22}, {"member": "Pt(111)", "rev-vdW-DF2": -0.8, "r²SCAN+rVV10": -0.95, "optB88-vdW": -0.7, "RPBE": -0.75}, {"member": "PtSi(011)", "note": "CH3CH2C* moves an atom of the slab by 0.77 Å, so it doesn't simply lie on the face as that was cut.", "rev-vdW-DF2": 0.34, "r²SCAN+rVV10": 0.22, "optB88-vdW": 0.3, "RPBE": 0.35}, {"member": "Rh(100)", "rev-vdW-DF2": -0.78, "r²SCAN+rVV10": -0.84, "optB88-vdW": -0.76, "RPBE": -0.7}, {"member": "Rh(111)", "rev-vdW-DF2": -0.76, "r²SCAN+rVV10": -0.83, "optB88-vdW": -0.74, "RPBE": -0.69}, {"member": "Rh(211)", "rev-vdW-DF2": -0.59, "r²SCAN+rVV10": -0.69, "optB88-vdW": -0.5, "RPBE": -0.48}, {"member": "Ru(0001)", "rev-vdW-DF2": -0.72, "r²SCAN+rVV10": -0.78, "optB88-vdW": -0.71, "RPBE": -0.66}, {"member": "Ru(10-11)", "rev-vdW-DF2": -0.94, "r²SCAN+rVV10": -1.04, "optB88-vdW": -0.88, "RPBE": -0.75}, {"member": "Ru(10-15)", "rev-vdW-DF2": -0.63, "r²SCAN+rVV10": -0.73, "optB88-vdW": -0.5, "RPBE": -0.32}, {"member": "RuAl(100)", "rev-vdW-DF2": 0.72, "r²SCAN+rVV10": 0.81, "optB88-vdW": 0.73, "RPBE": 0.83}, {"member": "ScSi(010)", "rev-vdW-DF2": -0.19, "r²SCAN+rVV10": -0.18, "optB88-vdW": -0.24, "RPBE": -0.2}, {"member": "TaSi₂(10-12)", "rev-vdW-DF2": -0.24, "r²SCAN+rVV10": -0.27, "optB88-vdW": -0.24, "RPBE": -0.15}, {"member": "TiN(100)", "rev-vdW-DF2": 0.79, "r²SCAN+rVV10": 0.66, "optB88-vdW": 0.72, "RPBE": 0.76}, {"member": "TiSi(210)", "rev-vdW-DF2": 0.4, "r²SCAN+rVV10": 0.4, "optB88-vdW": 0.4, "RPBE": 0.45}, {"member": "Ti₅Si₃(0001)", "note": "CH3CH2CH* has no spin in r²SCAN+rVV10, which would make the slab a stronger magnet. Its energy includes rev-vdW-DF2's change with spin less the clean slab's, of -0.01 eV. CH3CH2CH* had the program's warning on its electronic state: unconfirmed state. CH3CH2C* has no spin in r²SCAN+rVV10, which would make the slab a stronger magnet. Its energy includes rev-vdW-DF2's change with spin less the clean slab's, of -0.02 eV. CH3CH2C* had the program's warning on its electronic state: unconfirmed state. H* has no spin in r²SCAN+rVV10, which would make the slab a stronger magnet. Its energy includes rev-vdW-DF2's change with spin less the clean slab's, of -0.03 eV. H* had the program's warning on its electronic state: changed order, unconfirmed state.", "rev-vdW-DF2": -1.07, "r²SCAN+rVV10": -1.18, "optB88-vdW": -1.08, "RPBE": -1.01}, {"member": "ZrSi₂(021)", "rev-vdW-DF2": -0.31, "r²SCAN+rVV10": -0.38, "optB88-vdW": -0.25, "RPBE": -0.18}, {"member": "hexagonal MoSi₂(10-11)", "rev-vdW-DF2": 0.21, "r²SCAN+rVV10": 0.15, "optB88-vdW": 0.25, "RPBE": 0.51}, {"member": "tetragonal MoSi₂(110)", "rev-vdW-DF2": -0.35, "r²SCAN+rVV10": -0.33, "optB88-vdW": -0.41, "RPBE": -0.44}, {"member": "tetragonal MoSi₂(112)", "rev-vdW-DF2": -0.32, "r²SCAN+rVV10": -0.37, "optB88-vdW": -0.35, "RPBE": -0.27}, {"member": "β-Mo₂N(001)", "rev-vdW-DF2": -0.61, "r²SCAN+rVV10": -0.58, "optB88-vdW": -0.55, "RPBE": -0.52}, {"member": "γ-TiAl(110)", "rev-vdW-DF2": -0.39, "r²SCAN+rVV10": -0.43, "optB88-vdW": -0.41, "RPBE": -0.3}, {"member": "δ-Ni₂Si(100)", "rev-vdW-DF2": 0.21, "r²SCAN+rVV10": 0.03, "optB88-vdW": 0.41, "RPBE": 0.42}, {"member": "ε-TaN(10-11)", "rev-vdW-DF2": -0.72, "r²SCAN+rVV10": -0.78, "optB88-vdW": -0.75, "RPBE": -0.61}, {"member": "η₂-CuAl(001)", "rev-vdW-DF2": 0.55, "r²SCAN+rVV10": 0.44, "optB88-vdW": 0.55, "RPBE": 0.62}, {"member": "θ-CuAl₂(001)", "rev-vdW-DF2": 0.39, "r²SCAN+rVV10": 0.57, "optB88-vdW": 0.3, "RPBE": 0.36}, {"member": "θ-CuAl₂(101)", "rev-vdW-DF2": 0.41, "r²SCAN+rVV10": 0.33, "optB88-vdW": 0.41, "RPBE": 0.43}], "agreement": {"margin": 0.05, "all methods but RPBE": {"on_each_member's_sign": {"agree": 47, "disagree": 0, "too_close_to_tell": 2}, "on_each_pair's_order": {"agree": 1036, "disagree": 36, "too_close_to_tell": 104}}, "all methods": {"on_each_member's_sign": {"agree": 46, "disagree": 0, "too_close_to_tell": 3}, "on_each_pair's_order": {"agree": 992, "disagree": 64, "too_close_to_tell": 120}}, "r²SCAN+rVV10 against rev-vdW-DF2": {"on_each_member's_sign": {"agree": 47, "disagree": 0, "too_close_to_tell": 2}, "on_each_pair's_order": {"agree": 1058, "disagree": 6, "too_close_to_tell": 112}, "mean_difference": -0.0351, "mean_absolute_difference_as_percent_of_the_mean_size": 15.3, "mean_absolute_difference_in_changes_between_members_as_percent_of_their_mean_size": 14.9}, "optB88-vdW against rev-vdW-DF2": {"on_each_member's_sign": {"agree": 48, "disagree": 0, "too_close_to_tell": 1}, "on_each_pair's_order": {"agree": 1061, "disagree": 4, "too_close_to_tell": 111}, "mean_difference": 0.0135, "mean_absolute_difference_as_percent_of_the_mean_size": 8.3, "mean_absolute_difference_in_changes_between_members_as_percent_of_their_mean_size": 9.9}, "RPBE against rev-vdW-DF2": {"on_each_member's_sign": {"agree": 47, "disagree": 0, "too_close_to_tell": 2}, "on_each_pair's_order": {"agree": 1018, "disagree": 22, "too_close_to_tell": 136}, "mean_difference": 0.0945, "mean_absolute_difference_as_percent_of_the_mean_size": 22.0, "mean_absolute_difference_in_changes_between_members_as_percent_of_their_mean_size": 16.8}}}, {"quantity": "the barrier, as the rise from the reactants to the highest of them, the top and the products, in eV", "methods_and_checks": ["Plane-wave PAW DFT. rev-vdW-DF2 made the structures and vibrations, from starts that learned potentials proposed, and r²SCAN+rVV10, optB88-vdW and RPBE are single points on those structures. optB88-vdW is close kin to rev-vdW-DF2, so their agreement shows little, and RPBE has no dispersion, so it binds large fragments too weakly. A star marks what is adsorbed. Each fragment is alone in its cell on a clean face, where a film that grows is crowded and rough. Energies are electronic, with no zero-point energy unless they say so. Against 15 barriers of small molecules on Ru, Rh, Ir and NiAl, derived from measurements (three are those of functionals that match molecular beams, one of them RPBE), the mean absolute error was 0.41 eV (46% of the mean size) in rev-vdW-DF2, 0.50 (55%) in r²SCAN+rVV10, 0.35 (39%) in optB88-vdW and 0.16 (18%) in RPBE. On average rev-vdW-DF2 put the 7 from the gas 0.56 eV (77%) too low, the 5 splittings on the surface 0.29 eV (31%) too low and the 3 recombinations 0.28 eV (22%) too high. In rev-vdW-DF2, 29 differences between them of over 0.2 eV (0.87 on average) were 58% off, and 86% had the right sign. So rev-vdW-DF2 missed our pass mark (0.2 eV and 25%, with differences under 50% off and 85% right in sign). RPBE met it. Trends between faces are barely tested. No measured case had a halogen, a precursor or a large ligand, or was on Mo or a silicide."], "members": [{"member": "Al₃Sc(111)", "rev-vdW-DF2": 1.29, "r²SCAN+rVV10": 1.43, "optB88-vdW": 1.28, "RPBE": 1.29}, {"member": "Al₃Ta(110)", "rev-vdW-DF2": 0.86, "r²SCAN+rVV10": 0.87, "optB88-vdW": 0.92, "RPBE": 1.05}, {"member": "Al₃Ti(110)", "rev-vdW-DF2": 0.49, "r²SCAN+rVV10": 0.54, "optB88-vdW": 0.53, "RPBE": 0.61}, {"member": "C49-TiSi₂(021)", "rev-vdW-DF2": 0.65, "r²SCAN+rVV10": 0.73, "optB88-vdW": 0.72, "RPBE": 0.8}, {"member": "C54-TiSi₂(111)", "rev-vdW-DF2": 0.59, "r²SCAN+rVV10": 0.63, "optB88-vdW": 0.62, "RPBE": 0.65}, {"member": "C54-TiSi₂(131)", "rev-vdW-DF2": 0.82, "r²SCAN+rVV10": 0.91, "optB88-vdW": 0.86, "RPBE": 0.88}, {"member": "Co(0001)", "rev-vdW-DF2": 0.07, "r²SCAN+rVV10": 0.21, "optB88-vdW": 0.1, "RPBE": 0.13}, {"member": "CoSi(100)", "rev-vdW-DF2": 0.66, "r²SCAN+rVV10": 0.73, "optB88-vdW": 0.68, "RPBE": 0.84}, {"member": "CsCl-type RuSi(110)", "rev-vdW-DF2": 0.17, "r²SCAN+rVV10": 0.21, "optB88-vdW": 0.2, "RPBE": 0.25}, {"member": "D0₂₃-ZrAl₃(110)", "rev-vdW-DF2": 1.12, "r²SCAN+rVV10": 1.22, "optB88-vdW": 1.16, "RPBE": 1.33}, {"member": "HfSi(210)", "rev-vdW-DF2": 1.06, "r²SCAN+rVV10": 1.17, "optB88-vdW": 1.1, "RPBE": 1.1}, {"member": "Ir(100)", "rev-vdW-DF2": 0.16, "r²SCAN+rVV10": 0.1, "optB88-vdW": 0.24, "RPBE": 0.2}, {"member": "Ir(111)", "note": "The saddle's mode hardly changes the reacting C–H distance, so it's mainly another motion, such as a turn, a slide or an approach to the slab.", "rev-vdW-DF2": 0.06, "r²SCAN+rVV10": 0.07, "optB88-vdW": 0.05, "RPBE": 0.0}, {"member": "Ir(211)", "rev-vdW-DF2": 0.31, "r²SCAN+rVV10": 0.23, "optB88-vdW": 0.38, "RPBE": 0.36}, {"member": "IrSi(011)", "rev-vdW-DF2": 1.12, "r²SCAN+rVV10": 1.19, "optB88-vdW": 1.2, "RPBE": 1.16}, {"member": "Mo(110)", "rev-vdW-DF2": 0.18, "r²SCAN+rVV10": 0.16, "optB88-vdW": 0.19, "RPBE": 0.11}, {"member": "Mo(321)", "rev-vdW-DF2": 0.26, "r²SCAN+rVV10": 0.3, "optB88-vdW": 0.34, "RPBE": 0.44}, {"member": "Mo₃Si(110)", "rev-vdW-DF2": 0.39, "r²SCAN+rVV10": 0.48, "optB88-vdW": 0.44, "RPBE": 0.48}, {"member": "Mo₅Si₃(110)", "rev-vdW-DF2": 0.53, "r²SCAN+rVV10": 0.55, "optB88-vdW": 0.58, "RPBE": 0.64}, {"member": "Ni(111)", "note": "The saddle's mode hardly changes the reacting C–H distance, so it's mainly another motion, such as a turn, a slide or an approach to the slab.", "rev-vdW-DF2": 0.15, "r²SCAN+rVV10": 0.22, "optB88-vdW": 0.18, "RPBE": 0.16}, {"member": "NiSi(010)", "rev-vdW-DF2": 0.84, "r²SCAN+rVV10": 0.9, "optB88-vdW": 0.91, "RPBE": 0.89}, {"member": "NiSi(111)", "rev-vdW-DF2": 1.16, "r²SCAN+rVV10": 1.24, "optB88-vdW": 1.17, "RPBE": 1.14}, {"member": "NiSi₂(111)", "rev-vdW-DF2": 1.54, "r²SCAN+rVV10": 1.64, "optB88-vdW": 1.54, "RPBE": 1.52}, {"member": "Ni₂Al₃(10-11)", "rev-vdW-DF2": 1.33, "r²SCAN+rVV10": 1.28, "optB88-vdW": 1.37, "RPBE": 1.54}, {"member": "Pt(111)", "note": "The saddle's mode hardly changes the reacting C–H distance, so it's mainly another motion, such as a turn, a slide or an approach to the slab. On a rigid slab the saddle has no imaginary mode, so its lowest one is left out of the rates.", "rev-vdW-DF2": 0.2, "r²SCAN+rVV10": 0.15, "optB88-vdW": 0.25, "RPBE": 0.27}, {"member": "PtSi(011)", "note": "CH3CH2C* moves an atom of the slab by 0.77 Å, so it doesn't simply lie on the face as that was cut.", "rev-vdW-DF2": 1.56, "r²SCAN+rVV10": 1.62, "optB88-vdW": 1.59, "RPBE": 1.59}, {"member": "Rh(100)", "rev-vdW-DF2": 0.06, "r²SCAN+rVV10": 0.05, "optB88-vdW": 0.1, "RPBE": 0.12}, {"member": "Rh(111)", "rev-vdW-DF2": 0.02, "r²SCAN+rVV10": 0.02, "optB88-vdW": 0.04, "RPBE": 0.04}, {"member": "Rh(211)", "rev-vdW-DF2": 0.2, "r²SCAN+rVV10": 0.16, "optB88-vdW": 0.31, "RPBE": 0.34}, {"member": "Ru(0001)", "rev-vdW-DF2": 0.01, "r²SCAN+rVV10": 0.01, "optB88-vdW": 0.03, "RPBE": 0.03}, {"member": "Ru(10-11)", "rev-vdW-DF2": 0.2, "r²SCAN+rVV10": 0.2, "optB88-vdW": 0.22, "RPBE": 0.26}, {"member": "Ru(10-15)", "rev-vdW-DF2": 0.11, "r²SCAN+rVV10": 0.11, "optB88-vdW": 0.25, "RPBE": 0.16}, {"member": "RuAl(100)", "rev-vdW-DF2": 1.43, "r²SCAN+rVV10": 1.38, "optB88-vdW": 1.52, "RPBE": 1.68}, {"member": "ScSi(010)", "rev-vdW-DF2": 0.88, "r²SCAN+rVV10": 0.97, "optB88-vdW": 0.88, "RPBE": 0.92}, {"member": "TaSi₂(10-12)", "rev-vdW-DF2": 0.41, "r²SCAN+rVV10": 0.48, "optB88-vdW": 0.48, "RPBE": 0.53}, {"member": "TiN(100)", "rev-vdW-DF2": 0.97, "r²SCAN+rVV10": 0.96, "optB88-vdW": 0.95, "RPBE": 1.04}, {"member": "TiSi(210)", "rev-vdW-DF2": 0.92, "r²SCAN+rVV10": 1.0, "optB88-vdW": 0.97, "RPBE": 0.95}, {"member": "Ti₅Si₃(0001)", "note": "CH3CH2CH* has no spin in r²SCAN+rVV10, which would make the slab a stronger magnet. Its energy includes rev-vdW-DF2's change with spin less the clean slab's, of -0.01 eV. CH3CH2CH* had the program's warning on its electronic state: unconfirmed state. CH3CH2C* has no spin in r²SCAN+rVV10, which would make the slab a stronger magnet. Its energy includes rev-vdW-DF2's change with spin less the clean slab's, of -0.02 eV. CH3CH2C* had the program's warning on its electronic state: unconfirmed state. H* has no spin in r²SCAN+rVV10, which would make the slab a stronger magnet. Its energy includes rev-vdW-DF2's change with spin less the clean slab's, of -0.03 eV. H* had the program's warning on its electronic state: changed order, unconfirmed state. The top has no spin in r²SCAN+rVV10, which would make the slab a stronger magnet. Its energy includes rev-vdW-DF2's change with spin less the clean slab's, of -0.02 eV. The top had the program's warning on its electronic state: unconfirmed state.", "rev-vdW-DF2": 0.47, "r²SCAN+rVV10": 0.49, "optB88-vdW": 0.5, "RPBE": 0.53}, {"member": "ZrSi₂(021)", "rev-vdW-DF2": 0.71, "r²SCAN+rVV10": 0.82, "optB88-vdW": 0.78, "RPBE": 0.86}, {"member": "hexagonal MoSi₂(10-11)", "rev-vdW-DF2": 0.78, "r²SCAN+rVV10": 0.89, "optB88-vdW": 0.82, "RPBE": 0.97}, {"member": "tetragonal MoSi₂(110)", "rev-vdW-DF2": 0.19, "r²SCAN+rVV10": 0.22, "optB88-vdW": 0.19, "RPBE": 0.18}, {"member": "tetragonal MoSi₂(112)", "rev-vdW-DF2": 0.71, "r²SCAN+rVV10": 0.82, "optB88-vdW": 0.76, "RPBE": 0.83}, {"member": "β-Mo₂N(001)", "rev-vdW-DF2": 0.03, "r²SCAN+rVV10": 0.02, "optB88-vdW": 0.05, "RPBE": 0.05}, {"member": "γ-TiAl(110)", "rev-vdW-DF2": 0.43, "r²SCAN+rVV10": 0.45, "optB88-vdW": 0.45, "RPBE": 0.49}, {"member": "δ-Ni₂Si(100)", "rev-vdW-DF2": 0.69, "r²SCAN+rVV10": 0.64, "optB88-vdW": 0.8, "RPBE": 0.82}, {"member": "ε-TaN(10-11)", "rev-vdW-DF2": 0.36, "r²SCAN+rVV10": 0.37, "optB88-vdW": 0.36, "RPBE": 0.51}, {"member": "η₂-CuAl(001)", "rev-vdW-DF2": 1.63, "r²SCAN+rVV10": 1.48, "optB88-vdW": 1.73, "RPBE": 1.77}, {"member": "θ-CuAl₂(001)", "note": "The top moves distant atoms of the slab by up to 0.42 Å, so its energy may include a change of the face itself.", "rev-vdW-DF2": 1.35, "r²SCAN+rVV10": 1.57, "optB88-vdW": 1.35, "RPBE": 1.37}, {"member": "θ-CuAl₂(101)", "rev-vdW-DF2": 1.15, "r²SCAN+rVV10": 1.11, "optB88-vdW": 1.2, "RPBE": 1.22}], "agreement": {"margin": 0.05, "all methods but RPBE": {"on_each_member's_sign": {"agree": 44, "disagree": 0, "too_close_to_tell": 5}, "on_each_pair's_order": {"agree": 1040, "disagree": 19, "too_close_to_tell": 117}}, "all methods": {"on_each_member's_sign": {"agree": 44, "disagree": 0, "too_close_to_tell": 5}, "on_each_pair's_order": {"agree": 1018, "disagree": 28, "too_close_to_tell": 130}}, "r²SCAN+rVV10 against rev-vdW-DF2": {"on_each_member's_sign": {"agree": 45, "disagree": 0, "too_close_to_tell": 4}, "on_each_pair's_order": {"agree": 1056, "disagree": 7, "too_close_to_tell": 113}, "mean_difference": 0.0351, "mean_absolute_difference_as_percent_of_the_mean_size": 9.5, "mean_absolute_difference_in_changes_between_members_as_percent_of_their_mean_size": 14.0}, "optB88-vdW against rev-vdW-DF2": {"on_each_member's_sign": {"agree": 45, "disagree": 0, "too_close_to_tell": 4}, "on_each_pair's_order": {"agree": 1075, "disagree": 2, "too_close_to_tell": 99}, "mean_difference": 0.042, "mean_absolute_difference_as_percent_of_the_mean_size": 6.8, "mean_absolute_difference_in_changes_between_members_as_percent_of_their_mean_size": 7.1}, "RPBE against rev-vdW-DF2": {"on_each_member's_sign": {"agree": 45, "disagree": 0, "too_close_to_tell": 4}, "on_each_pair's_order": {"agree": 1058, "disagree": 4, "too_close_to_tell": 114}, "mean_difference": 0.078, "mean_absolute_difference_as_percent_of_the_mean_size": 13.4, "mean_absolute_difference_in_changes_between_members_as_percent_of_their_mean_size": 14.9}}}]}